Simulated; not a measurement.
{"formula": "Tl3Br2Cl", "space_group": "Immm", "property": "band gap", "method": {"name": "HSE06, without phonons or spin–orbit coupling, but for the values that name the coupling", "program": "dft", "known_error": "In our tests on ten halides of Tl or Pb, HSE06 without spin–orbit coupling missed the measured gap by 0.3 eV on average, either way."}, "notes": ["The change that spin–orbit coupling makes to the gap is from HSE06 made self-consistent with it.", "In our tests on five halides of Tl or Pb, HSE06's gap with the coupling was 0.4 to 1.0 eV narrower than the measured one.", "Coordinates of k are in the reciprocal axes of the conventional cell."], "values": {"band_gap_eV": 2.79, "gap_type": "direct", "valence_top_at": "zone-boundary point k = (0.5, 0.5, 0)", "conduction_bottom_at": "zone-boundary point k = (0.5, 0.5, 0)", "least_direct_gap_eV": 2.79, "band_gap_with_spin_orbit_eV": 2.56, "least_direct_gap_with_spin_orbit_eV": 2.56}, "structure": {"cell": {"a": 4.619, "b": 6.529, "c": 13.801}, "sites": [["Tl", "2a", 0, 0, 0], ["Tl", "4i", 0, 0, 0.3418], ["Br", "4j", 0.5, 0, 0.1701], ["Cl", "2d", 0.5, 0, 0.5]], "relaxed_in": "r²SCAN+rVV10", "starting_structure": "a calculated one from the Alexandria database"}, "ground_state": {"method": "r²SCAN+rVV10", "program": "dft", "energy_above_hull_meV_per_atom": 38, "band_gap_eV": 2.34, "band_gap_with_spin_orbit_eV": 2.12, "magnetic_order": "none"}, "notes_on_the_results": {"notes": ["The valence bands are as high at the zone-boundary point k = (0, 0.5, 0.5), to within 0.01 eV."]}, "run_times": {"this_property": ["HSE06 single point with band energies, 2 runs (6 atoms): 7 s (48 k-points, bands at 3 k-points) and 8 s (32 k-points, bands at 1 k-point) on 16 vCPUs (AMD EPYC).", "HSE06+SOC single point with band energies (6 atoms, 32 k-points, bands at 1 k-point): 31 s on 16 vCPUs (AMD EPYC).", "Together these used 12 vCPU-minutes."]}}